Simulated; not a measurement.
{"title": "AsH₃(g) → AsH₂* + H*, at the two atoms of one dimer (bare Si and bare Si) on Si(001)-2×1, with one Ga atom just under the site", "sort": "dissociative adsorption", "process": "epitaxy on Si from the vapour, or its doping, pretreatment or contamination", "equation": "AsH₃(g) → AsH₂* + H*", "surface": "Si(001)-2×1, with one Ga atom just under the site: rows of dimers, eight to a cell. It is clean. The site is the two atoms of one dimer (Si and Si), which are bare. In the equation, * marks a group on the surface.", "molecules": ["arsine"], "series": [{"series": "dissociative adsorption, as a guest atom changes (reaction: AsH₃(g) → AsH₂* + H*; crystal: Si; face: (001)-2×1; cover of the other sites: none; at the two atoms of one dimer (bare Si and bare Si))", "what_changes": "a guest atom", "here": "with one Ga atom just under the site"}, {"series": "dissociative adsorption, as the reaction changes (crystal: Si; face: (001)-2×1; cover of the other sites: none; a guest atom: with one Ga atom just under the site; at the two atoms of one dimer (bare Si and bare Si))", "what_changes": "the reaction", "here": "AsH₃(g) → AsH₂* + H*"}], "method": {"slab": "The slab has 7 atomic layers, and was built at the bulk's r²SCAN+rVV10 lattice constants. Its lowest two layers are held, as is the underside's ending of H. The top's reconstruction and cover were chosen, and weren't tested against others. For this record DFT relaxed all but the 64 held atoms of the slab's 144 (GaSi₁₁₁H₃₂), in a periodic cell of 15.37 by 15.37 Å at 90° (2.36 nm²) that is 25 Å high.", "dft": "Plane-wave PAW DFT in our DFT code, with a cutoff of 510 eV (around which the plane waves fade out), the single k-point (0.25, 0.25), Gaussian smearing of 0.02 eV and a dipole correction. Each gas is one molecule in a box, at the same cutoff. Structures were converged on r²SCAN+rVV10's own forces, to 0.03 eV/Å unless a doubt says otherwise, by our optimiser, in which a learned potential only chooses the next point. Each energy is then a single point with a search for lower electronic states, magnetic ones included. The values in HSE06-D3(BJ), rev-vdW-DF2 and RPBE are such single points on r²SCAN+rVV10's structures, and not those methods' own minima or saddles. RPBE has no dispersion term, so can put a state that dispersion binds, as it does a large adsorbed molecule, far too high.", "search": "Paths were searched with the potential PET-MAD (PET-MAD-S 1.6, learned from r²SCAN without spin), with D3(BJ) added. From 2 choices of reacting atoms it relaxed 211 poses with the bonds half made, tried to climb from 21 of them to saddles, and drove the bonds from 20 other starts, and found 28 paths, repeats included. Some of those tries were on this slab with its other bare atoms of group IV capped by H, since the potential can let them catch the fragments. A saddle from there was only a first guess on the bare slab. 3 of the lowest paths were then tried in DFT. The record gives one that runs downhill from the gas if there is one, and otherwise the lowest, preferring those without side reactions. Each saddle has a negative curvature in DFT, and was followed down on both sides. A lower path, or another reaction altogether, may exist. Any barrier between the gas and the path's start wasn't searched for in DFT.", "zero_point_terms": "They are harmonic, from the vibrations of 10 atoms at and around the reacting bonds, with all the others held. Each is for r²SCAN+rVV10's own states, and needn't suit a method whose value is between others. ", "warnings": "The optimiser's points go through the program's interface for dynamics, which can warn of a trajectory's energy whenever the search jumps to an unrelated structure. A real change of electronic state at a given structure shows against its single point, and is then listed as a doubt."}, "known_errors": ["This sort of step missed our check against measurements. Against 3 measured activation energies of hydrides' and HCl's sticking on Si(001) and Ge(001), with zero-point terms added and the lowest of our mechanisms for each, r²SCAN+rVV10 was off by 0.33 eV on average (98% of their mean size), and too low in each. On the same structures the error was 0.26 eV (77%) in HSE06-D3(BJ), 0.21 eV (62%) in rev-vdW-DF2, 0.19 eV (57%) in RPBE. An apparent activation energy of sticking is only a rough measure of the saddle's energy from the gas.", "In 94 random steps of this kind, a second search with two to four times the tries found a path more than 0.1 eV lower, or one with no barrier, in 6, where barriers averaged 1.0 eV. Six slower ones hadn't ended, and neither search can find a mechanism that wasn't among its routes.", "On our structures, mostly of non-metals, VASP's single points repeated 133 of r²SCAN+rVV10's barriers to 0.008 eV on average (1% of their mean size), and 159 reaction energies to 0.012 eV (1%). A finer k-mesh moved such values by under 0.01 eV on average (under 1%), and by 0.17 eV at most.", "Energies are electronic ones, extrapolated to no smearing, with no zero-point, thermal or entropy terms and no spin–orbit coupling. They hold for this slab and coverage, and the slab's size wasn't varied for this case."], "doubts": ["Some of these results are doubtful; see the notes after them."], "reacting_bonds": {"site_and_mechanism": "AsH₂ goes to a surface Si atom and H to the other", "bonds_to_form": ["As145–Si11", "H146–Si12"], "bonds_to_break": ["As145–H146"]}, "outcome": "One saddle was found on the path.", "values": [{"quantity": "barrier", "definition": "The energy of the saddle less that of the adsorbed complex. The path itself starts 0.05 eV above the latter, and no barrier between those two was calculated.", "eV": {"r²SCAN+rVV10": 0.59, "HSE06-D3(BJ)": 0.69, "rev-vdW-DF2": 0.58, "RPBE": 0.53}, "agreement": "The slab's 3 methods with dispersion span 0.11 eV, or 19% of r²SCAN+rVV10's value.", "zero_point_term_to_add_eV": {"r²SCAN+rVV10": -0.08}}, {"quantity": "saddle's energy from the gas", "definition": "The energy of the saddle less that of the reactants apart. It's negative where the saddle lies below the gas's level.", "eV": {"r²SCAN+rVV10": -0.4, "HSE06-D3(BJ)": -0.5, "rev-vdW-DF2": -0.26, "RPBE": 0.12}, "agreement": "The slab's 3 methods with dispersion agree on the sign, and span 0.24 eV, or 60% of r²SCAN+rVV10's value. RPBE, without dispersion, has the opposite sign to r²SCAN+rVV10.", "zero_point_term_to_add_eV": {"r²SCAN+rVV10": -0.01}}, {"quantity": "reverse barrier", "definition": "The energy of the saddle less that of the path's end.", "eV": {"r²SCAN+rVV10": 2.06, "HSE06-D3(BJ)": 2.02, "rev-vdW-DF2": 1.94, "RPBE": 1.96}, "agreement": "The slab's 3 methods with dispersion span 0.12 eV, or 6% of r²SCAN+rVV10's value.", "zero_point_term_to_add_eV": {"r²SCAN+rVV10": -0.07}}, {"quantity": "adsorption energy", "definition": "The energy of the adsorbed complex less that of the reactants apart. It's negative where the gas binds, before it reacts. Only places near the reacting sites were searched.", "eV": {"r²SCAN+rVV10": -0.99, "HSE06-D3(BJ)": -1.2, "rev-vdW-DF2": -0.84, "RPBE": -0.41}, "agreement": "The slab's 3 methods with dispersion agree on the sign, and span 0.36 eV, or 36% of r²SCAN+rVV10's value. RPBE, without dispersion, has the same sign as r²SCAN+rVV10.", "zero_point_term_to_add_eV": {"r²SCAN+rVV10": 0.07}}, {"quantity": "reaction energy", "definition": "The energy of the path's end less that of the reactants apart. It's negative where the step releases energy. The product is the minimum in which this path ends, and may not be the lowest.", "eV": {"r²SCAN+rVV10": -2.46, "HSE06-D3(BJ)": -2.52, "rev-vdW-DF2": -2.2, "RPBE": -1.84}, "agreement": "The slab's 3 methods with dispersion agree on the sign, and span 0.32 eV, or 13% of r²SCAN+rVV10's value. RPBE, without dispersion, has the same sign as r²SCAN+rVV10.", "zero_point_term_to_add_eV": {"r²SCAN+rVV10": 0.07}}], "rate_constants": {"about": "log₁₀ of rates in s⁻¹ over one saddle at one site, by harmonic transition-state theory. Each takes its method's energies, and r²SCAN+rVV10's quantum vibrations of the atoms that the zero-point terms cover, with those under 50 cm⁻¹ raised to that. The spread is that of the methods with dispersion. It isn't the whole error, since tunnelling, other paths, anharmonic motion and the other atoms' entropy are left out. None is given where a barrier is too low for the theory, or from a molecule that the method binds by under 3kT. They haven't been checked against measurements, and aren't rates of growth or etching.", "tables": [{"of": "From the gas over the saddle. It's for a free site and an ideal gas at 1 Torr, and holds while adsorbed molecules mostly desorb again. None is given where they would mostly fill the site.", "rates": [{"celsius": 400, "log10_per_second": {"r²SCAN+rVV10": null, "HSE06-D3(BJ)": null, "rev-vdW-DF2": 3.9, "RPBE": 1.1}}, {"celsius": 600, "log10_per_second": {"r²SCAN+rVV10": 4.4, "HSE06-D3(BJ)": null, "rev-vdW-DF2": 3.6, "RPBE": 1.4}}, {"celsius": 800, "log10_per_second": {"r²SCAN+rVV10": 4.1, "HSE06-D3(BJ)": null, "rev-vdW-DF2": 3.5, "RPBE": 1.7}}, {"celsius": 1000, "log10_per_second": {"r²SCAN+rVV10": 3.9, "HSE06-D3(BJ)": 4.3, "rev-vdW-DF2": 3.4, "RPBE": 1.9}, "spread_in_decades": 0.9}]}, {"of": "From the adsorbed complex over the saddle. The molecule can desorb instead, so this doesn't rank gases by how readily they react. ", "rates": [{"celsius": 400, "log10_per_second": {"r²SCAN+rVV10": 8.5, "HSE06-D3(BJ)": 7.8, "rev-vdW-DF2": 8.6, "RPBE": 9.0}, "spread_in_decades": 0.8}, {"celsius": 600, "log10_per_second": {"r²SCAN+rVV10": 9.5, "HSE06-D3(BJ)": 8.9, "rev-vdW-DF2": 9.5, "RPBE": 9.8}, "spread_in_decades": 0.6}, {"celsius": 800, "log10_per_second": {"r²SCAN+rVV10": 10.0, "HSE06-D3(BJ)": 9.6, "rev-vdW-DF2": 10.1, "RPBE": 10.4}, "spread_in_decades": 0.5}, {"celsius": 1000, "log10_per_second": {"r²SCAN+rVV10": 10.5, "HSE06-D3(BJ)": 10.1, "rev-vdW-DF2": 10.5, "RPBE": 10.7}, "spread_in_decades": 0.4}]}, {"of": "Backwards from the path's end over the saddle.", "rates": [{"celsius": 400, "log10_per_second": {"r²SCAN+rVV10": -2.0, "HSE06-D3(BJ)": -1.7, "rev-vdW-DF2": -1.1, "RPBE": -1.3}, "spread_in_decades": 0.9}, {"celsius": 600, "log10_per_second": {"r²SCAN+rVV10": 1.5, "HSE06-D3(BJ)": 1.7, "rev-vdW-DF2": 2.2, "RPBE": 2.0}, "spread_in_decades": 0.7}, {"celsius": 800, "log10_per_second": {"r²SCAN+rVV10": 3.6, "HSE06-D3(BJ)": 3.8, "rev-vdW-DF2": 4.2, "RPBE": 4.1}, "spread_in_decades": 0.6}, {"celsius": 1000, "log10_per_second": {"r²SCAN+rVV10": 5.1, "HSE06-D3(BJ)": 5.3, "rev-vdW-DF2": 5.6, "RPBE": 5.5}, "spread_in_decades": 0.5}]}]}, "notes": ["A separate search over sites and conformers found no product of this equation alone that lies more than 0.05 eV below this path's.", "HSE06-D3(BJ)'s values are less sure, since the program warned of the surface before the step, the saddle, the path's end and the adsorbed complex (dispersion reference change)."], "states": {"about": "All of these are r²SCAN+rVV10's, unless a key names another method. An atom's number is its place in the cell, and a bonded neighbour is any atom within about 1.3 times the sum of the covalent radii, which at a saddle can be a mere contact. Energies count from the surface before the step, with any arriving gas far away. An imaginary wavenumber is from DFT's curvature along a direction that the optimiser's model gave, so its size is a lower limit. Stiff vibrations are the harmonic ones above 1300 cm⁻¹, of the atoms around the reacting bonds alone. Bader's charges are left out where their basins were doubtful, and on a slab with covalent bonds between like atoms, where their signs can mislead. Löwdin's are on another scale, and are too positive by the electrons that their orbitals miss, as their mean shows. Atoms' moments are Hirshfeld's. A slab's gap and edges are those of the whole thin slab at its k-points, surface states and underside included, so they aren't the material's own. Those points omit Γ, so they can overstate even the slab's gap, and serve only to compare states. Where a molecule has no bound empty level, its LUMO is a state of its box. The dipole is the whole cell's, and is positive where its positive end is on top.", "in_order": [{"state": "the surface before the step", "is": "a minimum", "bonded_neighbours_Å": {"Si11": "Ga23 2.34, Si27 2.34, Si12 2.35", "Si12": "Si11 2.35, Si28 2.37, Si24 2.37"}, "loewdin_charges_e": {"Si11": 0.22, "Si12": -0.11, "mean of all atoms": 0.04}, "moments_muB": {"cell": 1.0, "Si7": 0.43, "Si12": 0.11}, "gap_eV": {"r²SCAN+rVV10": 0.49, "HSE06-D3(BJ)": 0.77}, "band_edges_from_the_vacuum_eV": {"r²SCAN+rVV10": {"highest_filled": -5.21, "lowest_empty": -4.72}, "HSE06-D3(BJ)": {"highest_filled": -5.34, "lowest_empty": -4.57}}, "dipole_e_Å": -0.22}, {"state": "the arriving gas", "is": "a molecule of AsH₃", "lengths_Å": {"As145–H146": 1.52}, "stiff_vibrations_per_cm": [2189, 2204, 2204], "bonded_neighbours_Å": {"As145": "H148 1.52, H147 1.52, H146 1.52", "H146": "As145 1.52"}, "loewdin_charges_e": {"As145": 0.09, "H146": 0.03, "mean of all atoms": 0.04}, "homo_lumo_gap_eV": {"r²SCAN+rVV10": 6.79, "HSE06-D3(BJ)": 6.85}}, {"state": "the adsorbed complex", "is": "a minimum off the path, the lowest that was found with the gas whole, which may lie at another site", "energy_eV": -0.99, "lengths_Å": {"As145–H146": 1.51, "As145–Si16": 2.42, "As145–Si32": 3.71}, "stiff_vibrations_per_cm": [2126, 2262, 2280], "bonded_neighbours_Å": {"Si16": "Si28 2.36, Si32 2.36, Si15 2.42, As145 2.42", "Si32": "Si47 2.34, Si16 2.36, Si48 2.38, Si4 2.39", "As145": "H147 1.50, H148 1.50, H146 1.51, Si16 2.42", "H146": "As145 1.51"}, "loewdin_charges_e": {"Si16": 0.12, "Si32": 0.04, "As145": 0.44, "H146": 0.06, "mean of all atoms": 0.04}, "moments_muB": {"cell": 1.0, "Si7": 0.41}, "gap_eV": {"r²SCAN+rVV10": 0.49, "HSE06-D3(BJ)": 0.77}, "dipole_e_Å": 0.28, "other_bonds_since_the_reactants": "Si16–As145 formed"}, {"state": "the path's start", "is": "a minimum", "energy_eV": -0.94, "lengths_Å": {"As145–Si11": 2.42, "H146–Si12": 4.28, "As145–H146": 1.5}}, {"state": "the saddle", "is": "a saddle", "energy_eV": -0.4, "lengths_Å": {"As145–Si11": 2.4, "H146–Si12": 2.15, "As145–H146": 1.63}, "angles_deg": {"H146–As145–Si11": 87, "As145–H146–Si12": 113}, "imaginary_wavenumber_per_cm": 848, "stiff_vibrations_per_cm": [1507, 2081, 2250], "bonded_neighbours_Å": {"Si11": "Si27 2.33, Si12 2.41, Ga23 2.35, As145 2.40", "Si12": "Si28 2.36, Si24 2.38, Si11 2.41", "As145": "H148 1.50, H147 1.52, H146 1.63, Si11 2.40", "H146": "As145 1.63"}, "loewdin_charges_e": {"Si11": 0.1, "Si12": -0.15, "As145": 0.32, "H146": 0.06, "mean of all atoms": 0.04}, "moments_muB": {"cell": 1.0, "Si8": 0.48}, "gap_eV": {"r²SCAN+rVV10": 0.5, "HSE06-D3(BJ)": 0.83}, "dipole_e_Å": 0.2, "other_bonds_since_the_reactants": "Si7–Si39 formed"}, {"state": "the path's end", "is": "a minimum", "energy_eV": -2.46, "lengths_Å": {"As145–Si11": 2.38, "H146–Si12": 1.49, "As145–H146": 3.83}, "stiff_vibrations_per_cm": [2139, 2158, 2160], "bonded_neighbours_Å": {"Si11": "Si27 2.35, Si12 2.40, Ga23 2.36, As145 2.38", "Si12": "H146 1.49, Si28 2.35, Si24 2.37, Si11 2.40", "As145": "H148 1.52, H147 1.52, Si11 2.38", "H146": "Si12 1.49"}, "loewdin_charges_e": {"Si11": 0.12, "Si12": 0.17, "As145": 0.04, "H146": -0.04, "mean of all atoms": 0.04}, "moments_muB": {"cell": 1.0, "Si8": 0.51}, "gap_eV": {"r²SCAN+rVV10": 0.63, "HSE06-D3(BJ)": 0.98}, "dipole_e_Å": -0.18}]}, "structures": {"about": "Positions in Å of the reacting groups and the atoms that hold them, with the vacuum along +z. The slab is periodic in its plane, so two bonded atoms may be printed a cell apart. The minima and saddles are r²SCAN+rVV10's.", "the path's start": "Si11 8.66 7.84 14.84; Si12 11.02 7.74 15.33; Ga23 7.60 5.93 13.90; Si24 11.47 5.91 13.85; Si27 7.84 9.77 13.79; Si28 11.44 9.51 13.81; As145 7.56 7.99 16.99; H146 7.90 9.12 17.92; H147 6.06 8.10 16.92; H148 7.71 6.81 17.91", "the saddle": "Si11 8.55 7.86 14.89; Si12 10.94 7.73 15.19; Ga23 7.54 5.93 13.99; Si24 11.50 5.86 13.83; Si27 7.83 9.79 13.80; Si28 11.44 9.55 13.77; As145 8.60 8.22 17.26; H146 10.22 8.36 17.11; H147 7.59 8.97 18.13; H148 8.56 6.87 17.92", "the path's end": "Si11 8.43 7.87 15.11; Si12 10.83 7.74 15.03; Ga23 7.58 6.00 13.95; Si24 11.48 5.83 13.80; Si27 7.84 9.74 13.82; Si28 11.44 9.61 13.75; As145 7.74 8.15 17.37; H146 11.43 7.77 16.40; H147 6.28 8.02 16.98; H148 7.84 6.65 17.65"}, "notes_on_the_results": {"doubts": ["In the adsorbed complex the molecule is bonded to Si16, outside the named site. So a value that counts from or to that complex isn't this site's own."]}, "run_times": ["relaxations with the learned potential PET-MAD and D3(BJ) (144 atoms): 55 s on 8 vCPUs (AMD EPYC).", "r²SCAN+rVV10 relaxation in our DFT code, with the learned potential PET-MAD choosing the steps, 10 runs (144 to 148 atoms): 223 to 1,526 s each on 16 vCPUs (AMD EPYC).", "r²SCAN+rVV10 single point in our DFT code, with a search for lower electronic states, 13 runs (144 to 148 atoms): 172 to 768 s each on 16 vCPUs (AMD EPYC, AMD EPYC 9755, Intel Xeon).", "search for the step's paths with the learned potential PET-MAD and D3(BJ), 2 runs (148 to 162 atoms): 2,061 to 3,402 s each on 16 vCPUs (AMD EPYC, Intel Xeon).", "r²SCAN+rVV10 relaxation of a molecule in our DFT code, with the learned potential PET-MAD choosing the steps (4 atoms): 14 s on 8 vCPUs (AMD EPYC).", "r²SCAN+rVV10 single point of a molecule in our DFT code, with a search for lower electronic states (4 atoms): 15 s on 8 vCPUs (AMD EPYC).", "r²SCAN+rVV10 search for saddles and their ends in our DFT code, with the learned potential PET-MAD choosing the steps (148 atoms): 3,050 s on 16 vCPUs (AMD EPYC).", "search for the lowest product with the learned potential PET-MAD and D3(BJ) (148 atoms): 286 s on 16 vCPUs (Intel Xeon).", "rev-vdW-DF2 single point of a molecule in our DFT code, with a search for lower electronic states (4 atoms): 11 s on 8 vCPUs (AMD EPYC).", "RPBE single point of a molecule in our DFT code, with a search for lower electronic states (4 atoms): 7 s on 8 vCPUs (AMD EPYC).", "HSE06-D3(BJ) single point of a molecule in our DFT code, with a search for lower electronic states (4 atoms): 12 s on 8 vCPUs (AMD EPYC).", "rev-vdW-DF2 single point in our DFT code, with a search for lower electronic states (144 atoms): 128 s on 16 vCPUs (AMD EPYC).", "RPBE single point in our DFT code, with a search for lower electronic states (144 atoms): 96 s on 16 vCPUs (AMD EPYC).", "HSE06-D3(BJ) single point in our DFT code, with a search for lower electronic states (144 atoms): 19 s on one H200.", "rev-vdW-DF2 single points on 3 structures in our DFT code, with a search for lower electronic states (148 atoms): 431 s on 16 vCPUs (AMD EPYC).", "RPBE single points on 3 structures in our DFT code, with a search for lower electronic states (148 atoms): 284 s on 16 vCPUs (AMD EPYC).", "HSE06-D3(BJ) single points on 3 structures in our DFT code, with a search for lower electronic states (148 atoms): 67 s on one H200.", "r²SCAN+rVV10 force constants by finite differences in our DFT code, 4 runs (144 to 148 atoms): 1,228 to 2,756 s each on 16 vCPUs (AMD EPYC, Intel Xeon).", "r²SCAN+rVV10 force constants by finite differences in our DFT code (4 atoms): 38 s on 8 vCPUs (AMD EPYC)."]}